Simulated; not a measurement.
{"formula": "Rb3K3NiBr8", "space_group": "R-3m", "property": "refractive index and optical absorption", "method": {"name": "r²SCAN+U+rVV10 by independent particles, moved to HSE06's gap, without excitons, local fields, phonons or spin–orbit coupling", "program": "dft", "known_error": "We have no test on magnets, and in our tests on 54 other crystals with direct gaps over 1.2 eV, it missed the refractive index measured below the gap by 3% on average."}, "notes": ["In a magnet one shift for all transitions is crude, and those within an ion's own shell, which colour many such crystals, are missing.", "The onsets share the error of HSE06's gap. In our tests on 44 magnetic insulators of 3d metals, HSE06 missed the measured gap, mostly an edge of absorption, by 0.7 eV on average, and was usually too wide.", "Coordinates of k are in the reciprocal axes of the conventional cell.", "The remaining notes are on the crystal's structure and ground state.", "In our tests on five chlorides and bromides, the gap in r²SCAN with a U was up to 1.5 eV too narrow.", "r²SCAN+U+rVV10 can choose the wrong magnetic order, or give one to a crystal that really has none."], "caution": "The crystal's structure or ground state is in some doubt; see the notes after the results.", "values": {"refractive_index_at_long_wavelengths": 1.62, "electronic_permittivity": 2.63, "refractive_index_at_589_nm": 1.65, "birefringence_at_long_wavelengths": 0.004, "birefringence_at_589_nm": 0.004, "abbe_number": 32, "onset_of_direct_absorption_at_1_per_μm_eV": 4.28, "onset_above_band_gap_eV": 0.32, "onset_of_direct_absorption_at_10_per_μm_eV": 4.36, "direct_absorption_at_589_nm_per_μm": 0, "efficiency_of_an_ideal_solar_cell_0.5_μm_thick_by_direct_absorption_percent": 0.0}, "structure": {"cell": {"a": 9.168, "c": 23.281}, "sites": [["Rb", "9d", 0.5, 0, 0.5], ["K", "9e", 0.5, 0, 0], ["Ni", "3a", 0, 0, 0], ["Br", "6c", 0, 0, 0.2547], ["Br", "18h", 0.136, 0.864, 0.0647]], "relaxed_in": "r²SCAN+U+rVV10 (U = 2.4 eV on Ni)", "starting_structure": "a calculated one from the Alexandria database"}, "ground_state": {"method": "r²SCAN+U+rVV10", "program": "dft", "energy_above_hull_meV_per_atom": 52, "magnetic_order": "ferromagnetic", "kind_of_order_is_decided_in_this_method": false}, "notes_on_the_results": {"notes": ["Every transition is moved up by 0.96 eV, which makes the least direct gap 4.13 eV, as in HSE06. The band gap in HSE06 is 3.95 eV, and without a phonon or the flip of a spin nothing is absorbed between the two.", "The transition across r²SCAN+U+rVV10's least direct gap, at the zone-boundary point k = (0, 0.5, 1), is forbidden or nearly so: its Kane energy 2|p|²/m is under 0.01 eV. The first transition at that point whose mean Kane energy is 1 eV or more lies 1.67 eV higher.", "The polarisations' onsets lie close together: their spread, from where one reaches 1 per μm to where all do, is 0.01 eV.", "Up to 11 eV, the mean ε₂, smoothed by 0.1 eV, has 6 peaks, of which the lowest in energy and the most prominent are 0.86 at 4.4 eV, 1.8 at 5.9 eV, 4.0 at 9.1 eV and 3.8 at 10.8 eV.", "The remaining notes are on the crystal's structure and ground state.", "The magnetic order is undecided, since the lowest states are too close to rank with confidence. The spins lie 9.2 Å or more apart and hardly couple, so they would be paramagnetic at all but the lowest temperatures."]}, "run_times": {"this_property": ["HSE06 single point (15 atoms, 2×2×2 k-mesh, spin-polarised): 8 s on 16 vCPUs (AMD EPYC).", "r²SCAN+U+rVV10 single point with independent-particle optics (15 atoms, 4×4×4 k-mesh, 165 bands, k·p interpolation between the k-points, spin-polarised): 24 s on 16 vCPUs (AMD EPYC).", "r²SCAN+U+rVV10 single point with independent-particle optics (15 atoms, 4×4×4 k-mesh, 1 k-point for the optics, 43 empty bands, spin-polarised): 68 s on 16 vCPUs (Intel Xeon).", "Together these used 27 vCPU-minutes."]}}